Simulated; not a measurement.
{"formula": "DyMoB4", "space_group": "Pbam", "property": "effective masses", "method": {"name": "r²SCAN without spin–orbit coupling or phonons, as the bare bands' conductivity masses, averaged over each edge's carriers at 300 K", "program": "Our DFT code and BoltzTraP2 26.3.1", "known_error": "We have no test with 4f electrons in the core, and in our tests against HSE06 with spin–orbit coupling, r²SCAN's mean masses were 8% off for the electrons of 12 semiconductors and 13% off for the holes of nine, which were mostly too light."}, "notes": ["A carrier's mass is the harmonic mean over directions.", "The distance to the next band is the least at one k-point, among the states within 0.1 eV of the edge.", "Real 4f levels, which are left out, can lie within the gap, and then take the place of a band edge.", "Coordinates of k are in the reciprocal axes of the conventional cell.", "The remaining notes are on the crystal's structure and ground state.", "Dy is calculated as trivalent, with its 4f electrons held in the core, so their moment and levels are left out. Its PAW file is pslibrary's, regenerated with an added f projector that was set by agreement with VASP.", "In an intermetallic compound, boride, carbide or silicide of a transition metal, the gap in r²SCAN can be too wide as well as too narrow."], "values": {"electron_mass_mₑ": 0.53, "electron_masses_by_direction_mₑ": {"along a": 0.44, "along c": 0.45, "along b": 0.91}, "electron_density_of_states_mass_mₑ": 1.6, "effective_density_of_conduction_states_at_300_K_per_cm3": 5.2e+19, "conduction_bottom_at": "near k = (0.38, 0, 0.1)", "distance_to_the_next_conduction_band_eV": 0.05, "hole_mass_mₑ": 0.46, "hole_masses_by_direction_mₑ": {"along c": 0.23, "along a": 0.6, "along b": 2.1}, "hole_density_of_states_mass_mₑ": 1.3, "effective_density_of_valence_states_at_300_K_per_cm3": 3.6e+19, "valence_top_at": "near k = (0.27, 0, 0)", "distance_to_the_next_valence_band_eV": 0.0}, "structure": {"cell": {"a": 6.015, "b": 11.622, "c": 3.62}, "sites": [["Dy", "4g", 0.1272, 0.1495, 0], ["Mo", "4g", 0.1287, 0.4169, 0], ["B", "4h", 0.0241, 0.6934, 0.5], ["B", "4h", 0.1139, 0.5474, 0.5], ["B", "4h", 0.1337, 0.9681, 0.5], ["B", "4h", 0.2139, 0.814, 0.5]], "relaxed_in": "r²SCAN", "starting_structure": "a calculated one from the Materials Project"}, "ground_state": {"method": "r²SCAN", "program": "our DFT code", "energy_above_hull_meV_per_atom": 0, "magnetic_order_without_4f_moments": "none"}, "run_times": {"this_property": ["Our DFT code, r²SCAN single point with band energies, 6 runs (24 atoms, 135 k-points): from 10 s (bands at 50 k-points) to 21 s (bands at 254 k-points) on 16 vCPUs (AMD EPYC), summing to 88 s.", "Our DFT code, r²SCAN single point with band energies (24 atoms, 135 k-points, bands at 2 k-points): 15 s on 4 vCPUs (AMD EPYC).", "BoltzTraP2, band interpolation and Boltzmann transport (24 atoms, 7 bands, 793 irreducible k-points): 21 s on 4 vCPUs (Intel Xeon).", "Together these used 26 vCPU-minutes."]}}